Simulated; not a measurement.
{"formula": "SiC", "crystal": "3C-SiC", "space_group": "F-43m", "property": "how much a point defect lowers the lattice thermal conductivity", "of": {"defect": "Sc on C's site", "site": "4c (0.25, 0.25, 0.25)", "charge": 3, "unpaired_electrons": 0, "guest's_distance_from_that_site_in_r²SCAN_Å": 1.04, "masses_amu": {"Sc": 45.0, "C": 12.0}, "1e20_per_cm3_as_percent_of_the_atoms": 0.1}, "series": ["Defects on C's site in 3C-SiC, at a charge of +3, as scatterers of heat", "Sc on C's site in 3C-SiC, at each charge, as a scatterer of heat", "Sc on C's site in different crystals, at a charge of +3, as a scatterer of heat"], "method": {"programs": "VASP 6.6.1 for the forces, phono3py 4.13 for three-phonon scattering and the Boltzmann equation, FourPhonon 1.3 for four-phonon scattering, and our own scripts for the sum over the three lowest branches, isotope scattering (by Tamura's formula), relaxations, force constants and T-matrix", "steps": ["The defect's spin and starting structure were taken from a separate search of ours in VASP, among several structures. By that search's energies in r²SCAN, set against HSE06's band edges, this is its stable charge for Fermi levels from 0.19 to 0.79 eV above the valence-band top, in a gap of 2.23 eV.", "It was relaxed in r²SCAN in supercells of 64 and 216 sites, and from r²SCAN's structure in HSE06 and in PBEsol in 64, each at that method's own lattice constants, in a uniform background charge. Since one k-point can distort a defect in the small supercell, r²SCAN relaxed it there with 4 symmetric ones, and the force that one alone then leaves was taken out of the other two methods' relaxations. Its distances and stretching constants are given for the large supercell in r²SCAN, and for the small one in the other two.", "In each of those, force constants were calculated for the guest and its first neighbours, and for any far-moved or spin-bearing atoms and their neighbours, by moves of ±0.02 Å, with symmetry used for equivalent atoms. In r²SCAN's small supercell that was done for the nearest 19 atoms, out to about the second neighbours, and every method takes the outer ones' part from there. HSE06 and PBEsol take the change from the small supercell to the large one from r²SCAN. Further out, to about 8 Å, the change in the force constants comes from the defect's strain and the pure crystal's third-order constants.", "Each phonon's rate of scattering is the T-matrix's, which holds to all orders for one defect in an endless crystal (after Mingo and others, 2010). It's averaged over the defect's orientations, multiplied by the concentration, and added to the phonon's other rates. A rate that is given for a frequency is a weighted mean over the phonons within about 12% of it, each scaled to it as the fourth power (or within about 20% and as the square, for the pure crystal's). So near a sharp resonance it can be far from the rate at that very frequency. Mass and bonds interfere, so their separate parts don't add up to the whole. A resonance here is a frequency at which one scattering channel's phase shift rises through an odd multiple of π/2, where that channel scatters as strongly as it can. It may be sharp or very broad, and is counted only if the shift goes on by at least 0.1π before it falls back. The shifts are found with the crystal's spectrum smoothed over about 0.2% of its highest frequency, so a resonance that needs a sharper feature of that spectrum, such as a flat band's edge, isn't counted. In 200 tests on coarser grids of frequencies and wavevectors, 96% gave the same result within 3%. In the others the lowest resonance moved by up to 60%, or was found on only one grid.", "The pure crystal was relaxed in each method, at 0 K and with no thermal expansion. HSE06's was relaxed in r²SCAN with the hybrid's change in the forces and stress added, as found in a supercell of 64 atoms.", "Its harmonic force constants come from moving each atom by ±0.02 Å, in r²SCAN in a supercell of 216 atoms. HSE06's and PBEsol's are those, plus the method's own difference from r²SCAN in 64 atoms. Each supercell has one k-point, away from Γ, and a cutoff of 420 eV. The dipoles' long-range part has VASP's Born charges in PBEsol, and the electronic permittivity in r²SCAN from our DFT code. It's multiplied by 1.02 in HSE06 and 0.92 in PBEsol, as fitted to their distant force constants.", "Its third- and fourth-order constants were fitted to the forces in small, randomly shaken supercells, in r²SCAN and in PBEsol. HSE06 has no fit of its own. It takes r²SCAN's, with the third order multiplied by 1.02, the ratio of the two methods' cubic forces in one shaken supercell.", "The conductivity is the lattice's alone, with three-phonon, four-phonon and natural isotope scattering, and is a mean over directions unless one is named. Relaxation times were summed over a mesh of 29,791 wavevectors, except in the three lowest branches, which our own script summed over 6,000 distinct ones that crowd towards Γ. There the three- and four-phonon rates are interpolated, with the three-phonon ones near Γ calculated on meshes two and four times as fine. For longer waves than were calculated, both are taken to fall as the square of the frequency. What the full solution of the Boltzmann equation adds to the relaxation times' result was taken from a mesh of 9,261 wavevectors, and the tunnelling between branches was added."], "known_error": "This method missed our pass mark against measurements at 300 K. For 11 impurities that give few free carriers, r²SCAN's added thermal resistivity is typically off by a factor of 1.6, either way, where the mark was 1.5. The worst three are off by 2.5 to 3, and the conductivity itself typically by 22%. Of 21 pairs of their samples that differ clearly, 15 are in the right order. A twelfth impurity gave no result. It's much worse for dopants that give free carriers. For five in Si, 3C-SiC and GaN, the measured added resistivity is typically four times r²SCAN's, and can be far more, probably because the carriers' own scattering is left out. So these values aren't those of a crystal with that many free carriers. The change in the force constants is cut off beyond the nearest atoms, in every method alike. Against r²SCAN's own forces for a frozen sound wave, on ten dopants, that put the bonds' part of the scattering off by about 10% in the middle of the acoustic band, and by a typical factor of 1.5 (2.7 at worst) at the lowest frequencies tested, either way. Against published calculations of 12 defects, r²SCAN's added resistivity is within 40% for nine. For three shallow dopants it's about two to four times smaller than theirs, which we haven't explained."}, "results": {"r²SCAN": {"mean_conductivity_at_300_K_without_free_carriers_W_per_m_K": {"pure": 477, "1e17 per cm³": 471, "1e18 per cm³": 442, "1e19 per cm³": 319, "1e20 per cm³": 123, "1e21 per cm³": 29.9}, "defects_per_cm3_that_lower_it_by": {"a tenth": 1.5e+18, "half": 2.5e+19}, "with_1e20_defects_per_cm3": {"fall_at_300_K_percent": 74, "added_thermal_resistivity_at_300_K_m_K_per_kW": 6.0, "conductivity_at_300_K_with_part_of_the_scattering_W_per_m_K": {"the change of mass alone": 290, "the change of the bonds alone": 150}, "other_conductivities_W_per_m_K": {"at 200 K": {"pure": 921, "with_defects": 157}, "at 400 K": {"pure": 317, "with_defects": 104}, "at 600 K": {"pure": 190, "with_defects": 81.2}, "with boundaries that limit free paths to 20 nm, at 300 K": {"pure": 37.9, "with_defects": 25.9}, "with boundaries that limit free paths to 100 nm, at 300 K": {"pure": 115, "with_defects": 49.9}, "with boundaries that limit free paths to 1000 nm, at 300 K": {"pure": 282, "with_defects": 76.9}}, "below_which_half_of_the_heat_is_carried_by_relaxation_times_at_300_K": {"frequency_THz": {"pure": 5.7}, "free_path_nm": {"pure": 470}}, "mean_scattering_rates_of_phonons_at_300_K_per_ns": {"2 THz": {"by_the_defects": 5.3, "by_their_mass_alone": 0.097, "by_their_bonds_alone": 220, "in_the_pure_crystal": 1.9}, "3 THz": {"by_the_defects": 5.4, "by_their_mass_alone": 0.57, "by_their_bonds_alone": 3.9, "in_the_pure_crystal": 9.2}, "4 THz": {"by_the_defects": 98, "by_their_mass_alone": 2.3, "by_their_bonds_alone": 9.2, "in_the_pure_crystal": 8.1}, "6 THz": {"by_the_defects": 140, "by_their_mass_alone": 23, "by_their_bonds_alone": 100, "in_the_pure_crystal": 25}, "8 THz": {"by_the_defects": 220, "by_their_mass_alone": 90, "by_their_bonds_alone": 230, "in_the_pure_crystal": 28}, "12 THz": {"by_the_defects": 160, "by_their_mass_alone": 34, "by_their_bonds_alone": 160, "in_the_pure_crystal": 100}}}, "lowest_resonance": {"frequency_THz": 1.6}, "the_guest's_neighbours": [{"to": "2 Si", "distance_Å": 2.3, "stretching_constant_eV_per_Å2": 14.7}, {"to": "4 C", "distance_Å": 2.48, "stretching_constant_eV_per_Å2": 2.0}, {"to": "2 Si", "distance_Å": 2.76, "stretching_constant_eV_per_Å2": 4.7}], "C's_neighbours_in_the_pure_crystal": [{"to": "4 Si", "distance_Å": 1.89, "stretching_constant_eV_per_Å2": 10.0}], "principal_stiffnesses_against_moving_that_atom_alone_eV_per_Å2": {"Sc": [6.9, 14.1, 29.9], "C in the pure crystal": [25.4, 25.4, 25.4]}}, "HSE06": {"mean_conductivity_at_300_K_without_free_carriers_W_per_m_K": {"pure": 517, "1e17 per cm³": 510, "1e18 per cm³": 476, "1e19 per cm³": 333, "1e20 per cm³": 122, "1e21 per cm³": 28.6}, "defects_per_cm3_that_lower_it_by": {"a tenth": 1.4e+18, "half": 2.1e+19}, "with_1e20_defects_per_cm3": {"fall_at_300_K_percent": 76, "added_thermal_resistivity_at_300_K_m_K_per_kW": 6.2, "conductivity_at_300_K_with_part_of_the_scattering_W_per_m_K": {"the change of mass alone": 308, "the change of the bonds alone": 148}, "other_conductivities_W_per_m_K": {"at 200 K": {"pure": 986, "with_defects": 153}, "at 400 K": {"pure": 344, "with_defects": 104}, "at 600 K": {"pure": 207, "with_defects": 82.6}, "with boundaries that limit free paths to 20 nm, at 300 K": {"pure": 39.1, "with_defects": 26.3}, "with boundaries that limit free paths to 100 nm, at 300 K": {"pure": 121, "with_defects": 50.6}, "with boundaries that limit free paths to 1000 nm, at 300 K": {"pure": 305, "with_defects": 77.9}}, "below_which_half_of_the_heat_is_carried_by_relaxation_times_at_300_K": {"frequency_THz": {"pure": 5.8}, "free_path_nm": {"pure": 510}}, "mean_scattering_rates_of_phonons_at_300_K_per_ns": {"2 THz": {"by_the_defects": 4.9, "by_their_mass_alone": 0.097, "by_their_bonds_alone": 95, "in_the_pure_crystal": 1.9}, "3 THz": {"by_the_defects": 5.6, "by_their_mass_alone": 0.57, "by_their_bonds_alone": 4.2, "in_the_pure_crystal": 8.5}, "4 THz": {"by_the_defects": 72, "by_their_mass_alone": 2.3, "by_their_bonds_alone": 10, "in_the_pure_crystal": 7.4}, "6 THz": {"by_the_defects": 150, "by_their_mass_alone": 24, "by_their_bonds_alone": 110, "in_the_pure_crystal": 22}, "8 THz": {"by_the_defects": 220, "by_their_mass_alone": 87, "by_their_bonds_alone": 230, "in_the_pure_crystal": 28}, "12 THz": {"by_the_defects": 170, "by_their_mass_alone": 34, "by_their_bonds_alone": 180, "in_the_pure_crystal": 91}}}, "lowest_resonance": {"frequency_THz": 1.5}, "the_guest's_neighbours": [{"to": "2 Si", "distance_Å": 2.27, "stretching_constant_eV_per_Å2": 15.8}, {"to": "4 C", "distance_Å": 2.46, "stretching_constant_eV_per_Å2": 2.3}, {"to": "2 Si", "distance_Å": 2.76, "stretching_constant_eV_per_Å2": 5.1}], "C's_neighbours_in_the_pure_crystal": [{"to": "4 Si", "distance_Å": 1.88, "stretching_constant_eV_per_Å2": 10.5}], "principal_stiffnesses_against_moving_that_atom_alone_eV_per_Å2": {"Sc": [7.5, 14.6, 31.5], "C in the pure crystal": [26.1, 26.1, 26.1]}}, "PBEsol": {"mean_conductivity_at_300_K_without_free_carriers_W_per_m_K": {"pure": 463, "1e17 per cm³": 460, "1e18 per cm³": 438, "1e19 per cm³": 325, "1e20 per cm³": 132, "1e21 per cm³": 37.8}, "defects_per_cm3_that_lower_it_by": {"a tenth": 2.1e+18, "half": 2.9e+19}, "with_1e20_defects_per_cm3": {"fall_at_300_K_percent": 72, "added_thermal_resistivity_at_300_K_m_K_per_kW": 5.4, "conductivity_at_300_K_with_part_of_the_scattering_W_per_m_K": {"the change of mass alone": 280, "the change of the bonds alone": 152}, "other_conductivities_W_per_m_K": {"at 200 K": {"pure": 892, "with_defects": 171}, "at 400 K": {"pure": 306, "with_defects": 110}, "at 600 K": {"pure": 182, "with_defects": 85.3}, "with boundaries that limit free paths to 20 nm, at 300 K": {"pure": 37.5, "with_defects": 25.5}, "with boundaries that limit free paths to 100 nm, at 300 K": {"pure": 113, "with_defects": 49.2}, "with boundaries that limit free paths to 1000 nm, at 300 K": {"pure": 279, "with_defects": 73.6}}, "below_which_half_of_the_heat_is_carried_by_relaxation_times_at_300_K": {"frequency_THz": {"pure": 5.5}, "free_path_nm": {"pure": 510}}, "mean_scattering_rates_of_phonons_at_300_K_per_ns": {"2 THz": {"by_the_defects": 5.8, "by_their_mass_alone": 0.11, "by_their_bonds_alone": 1.9, "in_the_pure_crystal": 2.6}, "3 THz": {"by_the_defects": 23, "by_their_mass_alone": 0.68, "by_their_bonds_alone": 220, "in_the_pure_crystal": 8.7}, "4 THz": {"by_the_defects": 120, "by_their_mass_alone": 2.8, "by_their_bonds_alone": 18, "in_the_pure_crystal": 7.2}, "6 THz": {"by_the_defects": 150, "by_their_mass_alone": 32, "by_their_bonds_alone": 150, "in_the_pure_crystal": 25}, "8 THz": {"by_the_defects": 190, "by_their_mass_alone": 77, "by_their_bonds_alone": 200, "in_the_pure_crystal": 32}, "12 THz": {"by_the_defects": 160, "by_their_mass_alone": 34, "by_their_bonds_alone": 160, "in_the_pure_crystal": 100}}}, "lowest_resonance": {"frequency_THz": 2.5}, "the_guest's_neighbours": [{"to": "2 Si", "distance_Å": 2.33, "stretching_constant_eV_per_Å2": 13.2}, {"to": "4 C", "distance_Å": 2.44, "stretching_constant_eV_per_Å2": 1.9}, {"to": "2 Si", "distance_Å": 2.78, "stretching_constant_eV_per_Å2": 4.4}], "C's_neighbours_in_the_pure_crystal": [{"to": "4 Si", "distance_Å": 1.89, "stretching_constant_eV_per_Å2": 10.1}], "principal_stiffnesses_against_moving_that_atom_alone_eV_per_Å2": {"Sc": [5.4, 12.5, 26.4], "C in the pure crystal": [24.3, 24.3, 24.3]}}}, "agreement": "At 300 K, 1e20 of these defects per cm³ lower the mean conductivity by 74% in r²SCAN, 76% in HSE06 and 72% in PBEsol. So the methods agree closely on the added resistivity, whose largest value is 1.15 times the smallest. Beside that of the C that it replaces, the guest's mean stiffness is 33% lower in r²SCAN, 32% lower in HSE06 and 39% lower in PBEsol. In every method the change of the bonds alone scatters more than that of mass. The lowest resonance is at 1.6 THz in r²SCAN, 1.5 THz in HSE06 and 2.5 THz in PBEsol.", "structure": {"host": {"cell_in_Å": {"r²SCAN": {"a": 4.354}, "HSE06": {"a": 4.344}, "PBEsol": {"a": 4.358}}, "sites_in_r²SCAN": [["Si", "4a", 0.0, 0.0, 0.0], ["C", "4c", 0.25, 0.25, 0.25]], "starting_structure": "a measured one from the Crystallography Open Database"}, "the_guest's_place_in_r²SCAN_as_fractions_of_the_cell": [0.489, 0.25, 0.25], "nearby_atoms_in_r²SCAN_in_Å_from_the_guest_with_x_along_a_and_y_in_the_plane_of_a_and_b": [["Sc", 0.0, 0.0, 0.0], ["Si", 0.41, 1.6, -1.6], ["Si", 0.41, -1.6, 1.6], ["C", 1.18, 2.18, -0.02], ["C", 1.18, -0.02, 2.18], ["C", 1.18, -2.18, 0.02], ["C", 1.18, 0.02, -2.18], ["Si", -2.29, -1.09, -1.09], ["Si", -2.29, 1.09, 1.09], ["Si", 2.31, 1.09, 1.09], ["Si", 2.31, -1.09, -1.09], ["C", -1.03, -2.1, -2.1], ["C", -1.03, 2.1, 2.1], ["C", 3.35, 0.0, 0.0]]}, "notes": {"on all the methods": ["These values are for this defect alone, spread at random, with no clusters or precipitates. The higher concentrations may be far more than the crystal can dissolve.", "A charged defect comes with free carriers or with other defects that balance its charge, and their own scattering is left out, as is any heat that carriers conduct. For a shallow dopant, the free carriers can scatter more than the dopant does.", "The charge's pull on the ions is included only within the supercell. In 16 tests in r²SCAN, carrying it on to 11 Å by Coulomb's law typically raised the added resistivity by about 10% (from −4 to +21%), so it's probably a little low here, unless other charges screen that pull. The rates at the lowest frequencies typically rose by half, and at most nearly threefold, while some others fell. In 56 more tests it moved the lowest resonance by over 10% in about a tenth, and at most by a factor of two.", "In r²SCAN the guest has moved 1.0 Å off the site of the C that it replaces, so it isn't a plain substitution, and is more like an interstitial beside a vacancy.", "Spin–orbit coupling is left out.", "In r²SCAN, the added resistivity at 1e20 per cm³ changes by 8.9% without the finest mesh of wavevectors, by relaxation times, and by 0.5% if the second neighbours' own force constants come from the strain alone.", "In the small supercell, one k-point leaves a force of up to 0.23 eV/Å in r²SCAN on the structure that was relaxed with several. So the defect feels its periodic images strongly there, and the other methods' differences from r²SCAN are less sure.", "The pure crystal's own force constants and scattering rates were calculated once beforehand, in 93 core-hours, which the runs below leave out.", "VASP prints its BRMIX warning once in a charged cell's first, rough run, since that starts from neutral atoms' density. That one is harmless."], "on r²SCAN": ["An atom beside the defect is held so loosely that it would move by 0.16 Å (root mean square) along its softest direction at 300 K, against 0.04 Å in the pure crystal. Harmonic force constants describe that poorly, so these values are rough.", "Left free, it lost some of the symmetry of r²SCAN's structure in the small supercell, but gained under 1 meV by that. The single k-point lacks that symmetry too and is the likely cause, so it was relaxed again with the symmetry held, and that is the structure used."], "on HSE06": ["An atom beside the defect is held so loosely that it would move by 0.17 Å (root mean square) along its softest direction at 300 K, against 0.04 Å in the pure crystal. Harmonic force constants describe that poorly, so these values are rough.", "Left free, it lost some of the symmetry of r²SCAN's structure in the small supercell, but gained only 6 meV by that. The single k-point lacks that symmetry too and is the likely cause, so it was relaxed again with the symmetry held, and that is the structure used."], "on PBEsol": ["Left free, it lost some of the symmetry of r²SCAN's structure in the small supercell, but gained under 1 meV by that. The single k-point lacks that symmetry too and is the likely cause, so it was relaxed again with the symmetry held, and that is the structure used."]}, "run_times": ["r²SCAN relaxation in VASP, 3 runs (64 to 216 atoms): 389 to 1,022 s each on 32 vCPUs (AMD EPYC, Intel Xeon).", "r²SCAN relaxation in VASP (64 atoms): 53 s on 16 vCPUs (AMD EPYC).", "r²SCAN force constants in VASP (64 atoms): 1,138 s on 16 vCPUs (AMD EPYC).", "the change in the force constants, and the supercell's stability, 4 runs: 1 to 2 s each on 4 vCPUs (AMD EPYC, Intel Xeon).", "r²SCAN force constants in VASP, 5 runs (216 atoms): 836 to 1,407 s each on 32 vCPUs (AMD EPYC).", "the change in the force constants, matched between the supercells, 3 runs: 2 s each on 4 vCPUs (AMD EPYC, Intel Xeon).", "the T-matrix, and the Boltzmann equation in phono3py, 3 runs: 345 to 428 s each on 16 vCPUs (Intel Xeon).", "the scattering's phase shifts, for any resonances, 3 runs: 76 to 105 s each on 16 vCPUs (AMD EPYC, Intel Xeon).", "HSE06 relaxation in VASP, 2 runs (64 atoms): 240 to 501 s each on 16 vCPUs (AMD EPYC, Intel Xeon).", "HSE06 force constants in VASP (64 atoms): 1,273 s on 16 vCPUs (Intel Xeon).", "PBEsol relaxation in VASP, 2 runs (64 atoms): 71 to 114 s each on 16 vCPUs (AMD EPYC).", "PBEsol force constants in VASP (64 atoms): 453 s on 16 vCPUs (AMD EPYC)."]}